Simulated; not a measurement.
{"formula": "Sr2Pd", "space_group": "Pnma", "property": "Bader charges", "method": {"name": "r²SCAN, with Bader's analysis of the density", "program": "our DFT code", "known_error": "In our tests on over 100 crystals, our DFT code's and VASP's mean charges of an element differed by 0.01 e in the median, and by about 0.3 e at most, in perchlorates, where our DFT code's match a calculation with all the electrons."}, "notes": ["A Bader charge is not an oxidation state: in a salt it's usually smaller, and in an alloy it also counts how the atoms share the space.", "Our own script averages the atoms' charges, and gives any maximum of the density on a bond between two like atoms of a non-metal or metalloid to those atoms.", "Electrons between the atoms, as in an electride, count as an atom's unless the density has a maximum there."], "values": {"mean_charges_e": {"Sr": 1.14, "Pd": -2.29}, "mean_basin_volumes_Å3": {"Sr": 24.3, "Pd": 49.6}}, "structure": {"cell": {"a": 8.353, "b": 4.784, "c": 9.822}, "sites": [["Sr", "4c", 0.0189, 0.25, 0.1673], ["Sr", "4c", 0.1487, 0.25, 0.5689], ["Pd", "4c", 0.2606, 0.25, 0.8811]], "relaxed_in": "r²SCAN", "starting_structure": "a calculated one from the Materials Project"}, "ground_state": {"method": "r²SCAN", "program": "our DFT code", "energy_above_hull_meV_per_atom": 51, "magnetic_order": "none"}, "notes_on_the_results": {"notes": ["The remaining notes are on the crystal's structure and ground state.", "Another structure of this formula, one from Alexandria in space group C2/m, lies 39 meV per atom below the crystal."]}, "run_times": {"this_property": ["Our DFT code, r²SCAN single point with Bader charges (12 atoms, 240 k-points): 12 s on 16 vCPUs (AMD EPYC)."]}}